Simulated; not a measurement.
{"formula": "Zr3Al3N", "space_group": "Fd-3m", "property": "pair of antisites", "of": {"defect": "Al and Zr on each other's sites", "charge": 0}, "method": {"name": "r²SCAN supercell, relaxed in a fixed cell", "program": "dft", "known_error": "It wasn't checked against measurement; in our tests larger cells changed it by up to 0.52 eV, and may change it by more where the two atoms aren't neighbours or leave their sites."}, "notes": ["Two nearby atoms of unlike elements, from among Al and Zr, were exchanged in a supercell of 56 atoms that repeats every 8.7 Å, and all atoms were relaxed in the fixed cell.", "An element's sites are numbered in the order in which the structure lists them."], "structure": {"origin_choice": 2, "cell": {"a": 12.261}, "sites": [["Zr", "48f", 0.4402, 0.125, 0.125], ["Al", "16c", 0, 0, 0], ["Al", "32e", 0.2094, 0.2094, 0.2094], ["N", "16d", 0.5, 0.5, 0.5]], "relaxed_in": "r²SCAN", "starting_structure": "a calculated one from the Alexandria database"}, "values": {"energy_to_exchange_two_nearby_atoms_eV": 3.02}, "ground_state": {"method": "r²SCAN", "program": "dft", "energy_above_hull_meV_per_atom": 38, "magnetic_order": "none"}, "notes_on_the_results": {"notes": ["The cheapest pair is Al1–Zr (3.18 Å), whose exchange takes 3.02 eV.", "The mean distance to the atoms that were nearest to each site goes from 2.66 to 2.72 Å with Zr on Al1's site (6 Al) and from 2.29 to 2.24 Å with Al on Zr's site (2 N).", "A learned potential (PET-OMat) gave DFT its first guesses, and found no other low minimum by pushing the atoms around this pair, leaving aside any in which it goes back. Also relaxed: Al2–Zr (3.19 Å), 0.35 eV higher; Al2–Zr (2.88 Å), 0.54 eV higher. That comparison is only on the relaxation's coarser k-points."]}, "run_times": {"this_property": ["The learned potential PET-OMat, relaxations of a supercell with an antisite pair (56 atoms, 3 defect positions): 34 s on 16 vCPUs (AMD EPYC).", "r²SCAN relaxation in a fixed cell, 2 runs (56 atoms, 25 k-points): 40 s (5 steps) and 49 s (7 steps) on 16 vCPUs (AMD EPYC).", "r²SCAN relaxation in a fixed cell, 2 runs (56 atoms, 25 k-points): 6 s (4 steps) and 7 s (6 steps) on one H100 GPU.", "r²SCAN single point, 6 runs: from 10 s (28 atoms, 50 k-points) to 6.9 min (56 atoms, 25 k-points, spin-polarised) on 4 vCPUs, summing to 22 min.", "r²SCAN single point, 3 runs (56 atoms): from 5 s (25 k-points, spin-polarised) to 9 s (200 k-points) on one H100 GPU, summing to 20 s.", "Together these used 2.0 vCPU-hours and 33 s of an H100.", "Its runs, timed or not, include those on the perfect crystal."]}}